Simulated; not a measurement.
{"formula": "Cu5NiCl12", "space_group": "C2/m", "property": "magnetic ordering temperature, exchange couplings and magnons", "method": {"name": "r²SCAN+U+rVV10 (U = 3 eV on Cu and 2.4 eV on Ni) fit to collinear orders' energies, with a classical Monte Carlo", "program": "The DFT code and UppASD 6.0.2", "known_error": "On oxides and fluorides with a U it was mostly too low, and came within a quarter of the measured ordering temperature for 7 of 9 in our first test but only 1 of 11 in a second, where it gave 0.1 to 2 times the measured one, and it was far too high for a ferromagnetic iodide."}, "notes": ["These values belong to the calculated collinear order, which may well not be the real one, and another order would have others.", "The couplings are from the energies of collinear orders, with the relaxed crystal held. 50 runs were made, in cells of up to 36 atoms. The k-meshes have 16 to 32 points.", "Without a U, this fit gave KCuF₃ five times its measured temperature, so with spins on Cu its temperatures may be far too high.", "The model leaves out anisotropy, which can hold a collinear order against a small gain.", "The Curie–Weiss temperature is much rougher than an ordering temperature, and can have the wrong sign where couplings compete.", "A coupling's neighbours are the number of such pairs that an atom of its first site has, on average.", "With a U the couplings and magnons may still be too strong. Classical spins order too low, which can hide that in the temperature.", "An element's sites are numbered as they come in the structure.", "The remaining notes are on the crystal's structure and ground state.", "In our tests on five chlorides and bromides, the gap in r²SCAN with a U was up to 1.5 eV too narrow.", "r²SCAN+U+rVV10 can choose the wrong magnetic order, or give one to a crystal that really has none.", "Where Cu is beyond divalent, the gap and the moments can be false: r²SCAN with a U gave both to LaCuO₃, whose films are paramagnetic metals (Wang et al., arXiv:2504.07369, 2025)."], "caution": "Some of these results are doubtful; see the notes after them.", "structure": {"cell": {"a": 6.525, "b": 9.98, "c": 11.754, "beta": 102.63}, "sites": [["Cu", "2a", 0, 0, 0], ["Cu", "4g", 0, 0.3329, 0], ["Cu", "4h", 0, 0.1689, 0.5], ["Ni", "2d", 0, 0.5, 0.5], ["Cl", "4i", 0.1132, 0, 0.3926], ["Cl", "4i", 0.333, 0, 0.8806], ["Cl", "8j", 0.0797, 0.3294, 0.3789], ["Cl", "8j", 0.1674, 0.1667, 0.1189]], "relaxed_in": "r²SCAN+U+rVV10 (U = 3 eV on Cu and 2.4 eV on Ni)", "starting_structure": "a calculated one from the Alexandria database"}, "values": {"neel_temperature_K": null, "mean_field_temperature_K": null, "curie_weiss_temperature_K": 25, "model_keeps_the_order": false, "magnon_bandwidth_meV": null, "mean_spins_with_what_they_induce_μB": {"Cu1": 1.0, "Cu2": 1.0, "Cu3": 1.0, "Ni": 2.0}, "chief_couplings": [{"pair": "Cu3–Ni", "distance_Å": 3.3, "neighbours": 1, "spins": "parallel", "J_meV": 5.9}, {"pair": "Cu3–Ni", "distance_Å": 3.67, "neighbours": 2, "spins": "half opposed", "J_meV": 1.9}, {"pair": "Cu3–Ni", "distance_Å": 6.68, "neighbours": 1, "spins": "opposed", "J_meV": -3.4}, {"pair": "Cu1–Cu2", "distance_Å": 3.32, "neighbours": 2, "spins": "parallel", "J_meV": 8.7}, {"pair": "Cu1–Cu2", "distance_Å": 6.66, "neighbours": 2, "spins": "opposed", "J_meV": -6.0}, {"pair": "Cu2–Cu2", "distance_Å": 3.34, "neighbours": 1, "spins": "opposed", "J_meV": 7.8}, {"pair": "Cu2–Cu2", "distance_Å": 6.64, "neighbours": 1, "spins": "parallel", "J_meV": -6.0}, {"pair": "Cu3–Cu3", "distance_Å": 3.37, "neighbours": 1, "spins": "opposed", "J_meV": 3.9}, {"pair": "Cu3–Cu3", "distance_Å": 6.61, "neighbours": 1, "spins": "parallel", "J_meV": -4.4}, {"pair": "Cu1–Cu1", "distance_Å": 5.96, "neighbours": 4, "spins": "half opposed", "J_meV": -0.6}, {"pair": "Cu2–Cu3", "distance_Å": 6.1, "neighbours": 2, "spins": "half opposed", "J_meV": -0.41}]}, "ground_state": {"method": "r²SCAN+U+rVV10", "program": "dft", "energy_above_hull_meV_per_atom": 13, "magnetic_order": "antiferromagnetic", "kind_of_order_is_decided_in_this_method": false}, "notes_on_the_results": {"notes": ["They are fitted to E = −Σ J e·e over pairs of unit vectors, so a positive J favours parallel spins. There are 30 couplings, out to 7.3 Å, which take in those of longer bonds. Of the couplings, 19 are too small to tell from none, and taken as none. The fit has no separate term for 3 bonds within that reach, the shortest at 7.31 Å, so their couplings are either missing or taken in by others. The fit misses the energies by 0.35 meV per spin, where those energies span 16 meV per spin. So large a misfit could hide weak couplings that matter, so the results are rough.", "All of one atom's couplings add up to: Cu1 +29.5, Cu2 +1.02, Cu3 +0.92, Ni +18.5 meV. In such a sum each counts as positive where it favours this order. In the model, parallel spins lie 1.6 meV per spin above this order, with the structure held.", "Cooled in UppASD, the model ends in a spiral or canted state, 3.0 meV per spin below this order. That gain is 41.3% of the cooled state's energy. In that state the Cu1–Cu2 pairs at 3.32 Å that are parallel in this order have a mean cosine of +0.42, and the Cu2–Cu2 pairs at 6.64 Å that are parallel in this order have a mean cosine of −0.65.", "In a classical Monte Carlo (UppASD) the cooled state orders at 20 K, against 60 K in mean field. Since that state isn't the collinear order that was calculated, neither of its temperatures is given as a value. In one direction its order has next to no stiffness, since its layers or chains are hardly coupled or since couplings cancel, and a lone layer or chain of such spins never quite orders. So the Monte Carlo's figure is only an estimate: the temperature at which the order spreads across the finite sample that was simulated, or across one of its layers. Whether and where the real crystal orders would depend on its anisotropy and on quantum fluctuations, which are left out.", "With the same couplings, quantum spins that all had one S would have mean-field and Curie–Weiss temperatures (S + 1)/S times as large as these classical ones. But the model's moments differ in size, and if the real spins do too, no such factor holds.", "The remaining notes are on the crystal's structure and ground state.", "The magnetic order is undecided, since the lowest states are too close to rank with confidence.", "The gap depends on the order: in r²SCAN+U+rVV10 and on the same k-points, another state, with a net moment of 1.0 μB per formula unit, has a gap that is 0.23 eV narrower."]}, "run_times": {"this_property": ["r²SCAN+U+rVV10 single point, 50 runs (spin-polarised): from 7 s (18 atoms, 32 k-points) to 72 s (36 atoms, 16 k-points) on 16 vCPUs, summing to 22 min.", "UppASD, classical Heisenberg Monte Carlo temperature scan with the model's ground state (12 spins and 44 couplings per cell, supercells of some thousands of spins): 51 s on 16 vCPUs (AMD EPYC).", "Together these used 6.2 vCPU-hours."]}}